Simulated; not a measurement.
{"formula": "Sr2Ge2Se5", "space_group": "P2_1/c", "property": "self-trapping of a carrier as a small polaron", "of": {"carrier": "electron"}, "method": {"name": "r²SCAN+rVV10 supercell at one k-point, searched from several distortions in PBEsol, with the carrier's self-interaction avoided by taking its energy from an orbital of the distorted, neutral cell and its forces from a run with a twentieth of it, and corrected for the cell's size", "program": "VASP 6.6.1, with our DFT code for the permittivities, and pydefect 0.10.1 for the correction", "known_error": "In 34 cases in oxides and halides, of which only three were free holes, it agreed with measurement on whether a carrier traps itself."}, "notes": ["A starting distortion around a single atom was calculated for Ge, and for no other element.", "The remaining notes are on the crystal's structure and ground state.", "The gap in r²SCAN+rVV10 is typically 20 to 30% too narrow, by our tests."], "values": {"trapping_energy_eV": 0.0}, "structure": {"cell": {"a": 8.451, "b": 12.29, "c": 12.094, "beta": 130.58}, "sites": [["Sr", "4e", 0.0142, 0.1625, 0.4685], ["Sr", "4e", 0.4597, 0.6971, 0.5211], ["Ge", "4e", 0.1589, 0.0507, 0.1638], ["Ge", "4e", 0.4861, 0.0195, 0.6879], ["Se", "4e", 0.0656, 0.2056, 0.2214], ["Se", "4e", 0.0996, 0.0887, 0.9406], ["Se", "4e", 0.253, 0.5575, 0.9575], ["Se", "4e", 0.3224, 0.5079, 0.286], ["Se", "4e", 0.4776, 0.7125, 0.7928]], "relaxed_in": "r²SCAN+rVV10", "starting_structure": "a calculated one from the Materials Project"}, "ground_state": {"method": "r²SCAN+rVV10", "program": "our DFT code", "energy_above_hull_meV_per_atom": 0, "magnetic_order": "none"}, "notes_on_the_results": {"notes": ["The supercell has 72 atoms, and its images lie 12.1 Å apart. In that cell, at one mean-value k-point, away from Γ, VASP relaxed five starting distortions with PBEsol, in which none bound the electron, and then the likeliest of them with r²SCAN+rVV10. In r²SCAN+rVV10, at that k-point, the undistorted cell's lowest empty orbital is 55% on Se and 42% on Ge, counting only what lies within spheres about the atoms, which would miss much of it if it is s-like. The electron's level is the energy of the lowest empty orbital of the distorted, neutral cell.", "A localised electron is only metastable, and costs 0.08 eV more than a free one at the conduction-band bottom. So the trapping energy is given as 0, though that cost is within this method's error. Its level lies 0.40 eV below that edge, and the distortion costs 0.48 eV.", "20% of its orbital is on one Ge, with 34% in all on three Se and 11% on another Ge, up to 4.4 Å away. The first Ge's 3 bonds to Se, of 2.34 to 2.45 Å, lengthen by between 0.09 and 0.16 Å, and its bond to Ge, of 2.44 Å, lengthens by 0.05 Å. The Ge moves 0.19 Å relative to those neighbours.", "These energies already include pydefect's correction for the cell's small size, mostly for the ions' polarisation beyond it. It lowers the electron's energy by 0.10 eV and deepens its level by 0.20 eV, but those parts depend on the supercell, and only the totals belong to the crystal. The correction uses a high-frequency permittivity of 6.8 to 7.1 by axis, and a static permittivity of 11.5 to 15.6 by axis."]}, "run_times": {"this_property": ["Our DFT code, r²SCAN single point (36 atoms, 12 k-points): 48 s on 4 vCPUs (AMD EPYC).", "Our DFT code, r²SCAN single point (36 atoms, 54 k-points): 38 s on 16 vCPUs (AMD EPYC).", "Our DFT code, r²SCAN single point with band energies, 3 runs (36 atoms, 12 k-points): from 33 s (bands at 29 k-points) to 57 s (bands at 54 k-points) on 16 vCPUs (AMD EPYC), summing to 2.0 min.", "Our DFT code, r²SCAN DFPT Γ-point phonons, permittivity and Born charges with their ground state (36 atoms, 24 k-points, further k-points of its own for the field's response): 7.3 min on 16 vCPUs (AMD EPYC).", "pydefect, finite-size charge corrections: 6 s on 4 vCPUs (AMD EPYC)."]}}